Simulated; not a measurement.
{"formula": "Ba3ZnMo2O9", "space_group": "C2", "property": "band gap and magnetic moments under pressure", "method": {"name": "r²SCAN+U (U = 2.7 eV on Mo), from cells of slightly less and more volume with the shape and atoms relaxed, at 0 K", "program": "dft", "known_error": "In our tests of r²SCAN on nine mostly stiff crystals without moments, the gap's dE/d ln V was on average 1.0 eV from the measured one and its dE/dP 7 meV per GPa, though a soft crystal's error per GPa can be many times that, and those tests say nothing of a magnet's slopes."}, "notes": ["The remaining notes are on the crystal's structure and ground state.", "The gap in r²SCAN+U may be too narrow, but a U on Mo or W can also open a gap in a crystal that is really a metal.", "r²SCAN+U can choose the wrong magnetic order, or give one to a crystal that really has none.", "A U can give moments to a compound with one d electron that really has none, as it does the metal SrVO₃, and VO₂, whose ions really pair.", "With a U, an order of the d orbitals can distort a crystal far more than it really does."], "caution": "Some of these results are doubtful; see the notes after them.", "values": {"gap_slope_with_pressure_meV_per_GPa": null, "gap_slope_with_log_volume_eV": null, "least_direct_gap_slope_with_log_volume_eV": null, "log_moment_slope_with_log_volume": 0.54, "hydrostatic_bulk_modulus_GPa": 139}, "structure": {"cell": {"a": 10.031, "b": 5.724, "c": 7.063, "beta": 90.77}, "sites": [["Ba", "2a", 0, 0, 0], ["Ba", "4c", 0.1664, 0.505, 0.3381], ["Zn", "2b", 0, 0.9985, 0.5], ["Mo", "4c", 0.166, 0.5052, 0.8264], ["O", "2a", 0, 0.5015, 0], ["O", "4c", 0.0867, 0.7478, 0.6749], ["O", "4c", 0.0886, 0.2651, 0.6827], ["O", "4c", 0.1722, 0.0092, 0.3275], ["O", "4c", 0.2469, 0.7272, 0.0016]], "relaxed_in": "r²SCAN+U (U = 2.7 eV on Mo)", "starting_structure": "a calculated one from the Alexandria database"}, "ground_state": {"method": "r²SCAN+U", "program": "dft", "energy_above_hull_meV_per_atom": 14, "band_gap_eV": 0.89, "magnetic_order": "antiferromagnetic"}, "notes_on_the_results": {"notes": ["With 2% less and more volume (steps of 0.02 in ln V), and the shape and atoms relaxed, in the same magnetic order, the pressure changes by +2.94 and −2.61 GPa, which is a bulk modulus of 139 GPa. Each 1% of volume changes a by 0.32%, b by 0.35% and c by 0.34%, and the angles too.", "The r²SCAN+U gap changes by −74 meV when squeezed and by +86 meV when stretched. Those make no single slope. The squeezed side alone gives a dE/d ln V of 3.70 eV and the stretched side 4.28, and neither counts as a result.", "The least direct gap changes by −74 meV when squeezed and by +86 meV when stretched. Those make no single slope. The squeezed side alone gives a dE/d ln V of 3.68 eV and the stretched side 4.28, and neither counts as a result.", "The integral of the spin density's size, which is 0.15 μB per atom, changes by −1.09% when squeezed and by +1.08% when stretched, so d ln m/d ln V is 0.54.", "The remaining notes are on the crystal's structure and ground state.", "The crystal's relaxation began in space group P-3m1 with 15 atoms in the primitive cell, and didn't keep that symmetry."]}, "run_times": {"this_property": ["r²SCAN+U relaxation in a fixed cell, 7 runs (30 atoms, 96 k-points, spin-polarised): from 86 s (5 steps) to 2.3 min (6 steps) on 16 vCPUs, summing to 13 min.", "r²SCAN+U single point with band energies, 3 runs (30 atoms, 96 k-points, bands at 33 k-points, spin-polarised): 51 to 62 s each on 16 vCPUs (AMD EPYC), summing to 2.8 min.", "Together these used 4.1 vCPU-hours."]}}